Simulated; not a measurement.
{"formula": "Ca5(BO3)3F", "space_group": "Cm", "property": "spontaneous polarisation and its reversal", "method": {"name": "r²SCAN, with a search for a non-polar structure from which the Berry phase could be followed, at 0 K", "program": "The DFT code, with our own scripts for that search", "known_error": "The search can miss a real ferroelectric, as in our tests it did NaNO₂, which reverses by turning its groups."}, "notes": ["The remaining notes are on the crystal's structure and ground state.", "The gap in r²SCAN is typically 20 to 30% too narrow, by our tests."], "values": {"spontaneous_polarisation_μC_per_cm2": null, "switching_barrier_upper_bound_meV_per_atom": null, "polar_well_depth_upper_bound_meV_per_atom": null, "ideal_switching_field_upper_bound_MV_per_cm": null}, "structure": {"cell": {"a": 8.122, "b": 16.041, "c": 3.534, "beta": 100.77}, "sites": [["Ca", "2a", 0, 0, 0], ["Ca", "4b", 0.112, 0.3824, 0.2933], ["Ca", "4b", 0.235, 0.1783, 0.6357], ["B", "2a", 0.3542, 0, 0.6758], ["B", "4b", 0.4194, 0.304, 0.0495], ["O", "2a", 0.1822, 0, 0.5869], ["O", "4b", 0.0569, 0.1453, 0.06], ["O", "4b", 0.2639, 0.3272, 0.8476], ["O", "4b", 0.4321, 0.2282, 0.2368], ["O", "4b", 0.4413, 0.0742, 0.7212], ["F", "2a", 0.7952, 0, 0.3928]], "relaxed_in": "r²SCAN", "starting_structure": "a measured one from the Crystallography Open Database"}, "ground_state": {"method": "r²SCAN", "program": "dft", "energy_above_hull_meV_per_atom": 4, "magnetic_order": "none"}, "notes_on_the_results": {"notes": ["No polarisation is given. It would be the change from a non-polar structure that lies halfway between the crystal and a copy with its whole polarisation reversed. No such structure was found in the crystal's own cell that the atoms could reach by moving directly, without colliding. A non-polar structure that leads to no such copy may still lie nearby. Each atom is taken straight to a nearby place of its kind in the reversed copy, so routes on which a group turns far, and most on which layers slide, aren't tried."]}}